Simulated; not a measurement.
{"series": "HfO2 with 2n Er on cation sites and n anion vacancies, in a cell of 32 formula units, stress-free", "what_changes": "the number n", "about": "These values are gathered from the members' own records, and the series may have further members that aren't given here. A pair of members is compared in the methods that have both. The methods disagree on it if two put it in opposite orders, each by more than any stated margin, and it's otherwise too close to tell if one is within that margin. Signs are counted likewise. A percentage is null where the mean size is within the margin. Agreement between methods doesn't show that they're right.", "quantities": [{"quantity": "the monoclinic (P2₁/c) phase's energy over the polar phase's, in meV per formula unit", "methods_and_checks": ["DFT, from structures that the learned potential PET-MAD proposed. Each semilocal functional has its own relaxations, and any other method is a single point on those of r²SCAN+rVV10. The nearest checks against measurements follow, for r²SCAN+rVV10. The tetragonal phase's energy over the monoclinic's at 0 K, against the heats of that change in hot HfO2 and ZrO2: 28% too high on 2 values (mark 30%); the change is 98% off. This missed our marks. Whether the dopants with which one lab found a high remanent polarisation (Y, La, Sr, Ba, Nd, Sm and Er) favour polar over monoclinic HfO2, at 6.25%, more than those with a low one (Al, Ga, In, Mg, Co and Ni): 42 of 42 pairs go the right way. This met our marks. The order within either group wasn't tested. Which way HfO2's phases move with more Y, Sr, Ba, Mg or Ce, against experiment: 5 of 6 go the right way. This met our marks. The wrong one is Mg's."], "members": [{"member": "n = 0 (Hf32O64)", "r²SCAN+rVV10": -44.2, "r²SCAN": -61.7, "PBEsol": -60.8, "LDA": -49.6, "HSE06": -69.3, "RPA@r²SCAN": -45.1}, {"member": "n = 1 (Hf30Er2O63)", "r²SCAN+rVV10": -35.0, "r²SCAN": -53.2, "PBEsol": -51.6, "LDA": -39.4, "HSE06": -62.9}, {"member": "n = 2 (Hf28Er4O62)", "r²SCAN": -36.3, "PBEsol": -34.7, "LDA": -22.4, "HSE06": -44.2}, {"member": "n = 3 (Hf26Er6O61)", "note": "The polar phase isn't kept in LDA. Its own record lists a doubt. The cell that is listed as the polar phase is strongly distorted, and lies 41% of the way to the tetragonal phase.", "r²SCAN": -21.4, "PBEsol": -18.8, "HSE06": -28.5}]}, {"quantity": "the tetragonal (P4₂/nmc) phase's energy over the polar phase's, in meV per formula unit", "methods_and_checks": ["DFT, from structures that the learned potential PET-MAD proposed. Each semilocal functional has its own relaxations, and any other method is a single point on those of r²SCAN+rVV10. The nearest checks against measurements follow, for r²SCAN+rVV10. The tetragonal phase's energy over the monoclinic's at 0 K, against the heats of that change in hot HfO2 and ZrO2: 28% too high on 2 values (mark 30%); the change is 98% off. This missed our marks. Whether the dopants with which one lab found a high remanent polarisation (Y, La, Sr, Ba, Nd, Sm and Er) favour polar over monoclinic HfO2, at 6.25%, more than those with a low one (Al, Ga, In, Mg, Co and Ni): 42 of 42 pairs go the right way. This met our marks. The order within either group wasn't tested. Which way HfO2's phases move with more Y, Sr, Ba, Mg or Ce, against experiment: 5 of 6 go the right way. This met our marks. The wrong one is Mg's."], "members": [{"member": "n = 0 (Hf32O64)", "r²SCAN+rVV10": 81.3, "r²SCAN": 82.7, "PBEsol": 75.3, "LDA": 68.3, "HSE06": 77.2, "RPA@r²SCAN": 74.4}, {"member": "n = 1 (Hf30Er2O63)", "note": "Its own record lists a doubt. Of the Hf and Zr that could have eight bonds in the tetragonal cell, fewer keep them in r²SCAN (53%) than in r²SCAN+rVV10 (99%). So that cell has distorted there, and part of the difference between the functionals is one of structure.", "r²SCAN+rVV10": 41.4, "PBEsol": 38.4, "LDA": 26.8}, {"member": "n = 2 (Hf28Er4O62)", "note": "Its own record lists a doubt. The cell that is listed as tetragonal is so only on average. It has distorted with the cell's own period, and only 67% of the Hf and Zr that could have eight bonds keep them. An undistorted tetragonal phase would lie higher.", "r²SCAN": -0.8, "PBEsol": -6.3, "LDA": -18.1, "HSE06": -5.5}, {"member": "n = 3 (Hf26Er6O61)", "note": "The polar phase isn't kept in LDA. In r²SCAN+rVV10 the tetragonal cell is nearer to the cubic phase than to the tetragonal one. Its own record lists a doubt. The cell that is listed as the polar phase is strongly distorted, and lies 41% of the way to the tetragonal phase. The cell that is listed as tetragonal is so only on average. It has distorted with the cell's own period, and only 49% of the Hf and Zr that could have eight bonds keep them. An undistorted tetragonal phase would lie higher.", "r²SCAN": -44.8, "PBEsol": -45.3, "HSE06": -47.1}]}, {"quantity": "the polar phase's gap, in eV", "methods_and_checks": ["DFT, from structures that the learned potential PET-MAD proposed. Each semilocal functional has its own relaxations, and any other method is a single point on those of r²SCAN+rVV10. The gap counts a defect's level. The nearest checks against measurements follow. The HSE06 gap, against a film of Hf0.5Zr0.5O2: 6% too high on 1 value (mark 10%). This met our marks."], "members": [{"member": "n = 0 (Hf32O64)", "r²SCAN+rVV10": 4.98, "r²SCAN": 4.98, "PBEsol": 4.38, "LDA": 4.37, "HSE06": 6.14, "G₀W₀@r²SCAN": 6.47}, {"member": "n = 1 (Hf30Er2O63)", "r²SCAN+rVV10": 3.81, "r²SCAN": 3.9, "PBEsol": 3.41, "LDA": 3.37, "HSE06": 4.93}, {"member": "n = 2 (Hf28Er4O62)", "r²SCAN+rVV10": 4.27, "r²SCAN": 4.32, "PBEsol": 3.82, "LDA": 3.82, "HSE06": 5.41}, {"member": "n = 3 (Hf26Er6O61)", "note": "The polar phase isn't kept in LDA. Its own record lists a doubt. The cell that is listed as the polar phase is strongly distorted, and lies 41% of the way to the tetragonal phase.", "r²SCAN+rVV10": 4.4, "r²SCAN": 4.45, "PBEsol": 3.92, "HSE06": 5.56}], "agreement": {"margin": 0.03, "all methods": {"on_each_member's_sign": {"agree": 4, "disagree": 0}, "on_each_pair's_order": {"agree": 6, "disagree": 0}}, "r²SCAN against r²SCAN+rVV10": {"on_each_member's_sign": {"agree": 4, "disagree": 0}, "on_each_pair's_order": {"agree": 6, "disagree": 0}, "mean_difference": 0.0475, "mean_absolute_difference_as_percent_of_the_mean_size": 1.1, "mean_absolute_difference_in_changes_between_members_as_percent_of_their_mean_size": 7.4}, "PBEsol against r²SCAN+rVV10": {"on_each_member's_sign": {"agree": 4, "disagree": 0}, "on_each_pair's_order": {"agree": 6, "disagree": 0}, "mean_difference": -0.483, "mean_absolute_difference_as_percent_of_the_mean_size": 11.1, "mean_absolute_difference_in_changes_between_members_as_percent_of_their_mean_size": 17.3}, "HSE06 against r²SCAN+rVV10": {"on_each_member's_sign": {"agree": 4, "disagree": 0}, "on_each_pair's_order": {"agree": 6, "disagree": 0}, "mean_difference": 1.14, "mean_absolute_difference_as_percent_of_the_mean_size": 26.2, "mean_absolute_difference_in_changes_between_members_as_percent_of_their_mean_size": 3.8}, "LDA against r²SCAN+rVV10": {"on_each_member's_sign": {"agree": 3, "disagree": 0}, "on_each_pair's_order": {"agree": 3, "disagree": 0}, "mean_difference": -0.5, "mean_absolute_difference_as_percent_of_the_mean_size": 11.5, "mean_absolute_difference_in_changes_between_members_as_percent_of_their_mean_size": 14.5}}}, {"quantity": "the barrier to uniform reversal by the tetragonal structure, in meV per formula unit", "methods_and_checks": ["DFT, from structures that the learned potential PET-MAD proposed. Each semilocal functional has its own relaxations, and any other method is a single point on those of r²SCAN+rVV10. A barrier is its top over the starting state, so it leaves out the larger climb from any lower structure on the way. Barriers have no measured values. The nearest checks against measurements follow, for r²SCAN+rVV10. The steepest slope of a uniform reversal's energy against its polarisation, on the route where it's least, against the coercive fields along c of (111) HfO2 films with Ce, Y or Zr: 7.7 times as large on 5 values (mark 50%). This missed our marks. Films switch by nuclei and moving walls."], "members": [{"member": "n = 0 (Hf32O64)", "r²SCAN+rVV10": 85.6, "r²SCAN": 84.6, "PBEsol": 79.8, "LDA": 78.9, "HSE06": 80.2, "RPA@r²SCAN": 83.9}, {"member": "n = 1 (Hf30Er2O63)", "r²SCAN+rVV10": 66.6, "r²SCAN": 65.9, "PBEsol": 62.2, "LDA": 60.4, "HSE06": 61.3}, {"member": "n = 2 (Hf28Er4O62)", "r²SCAN": 42.1, "PBEsol": 36.9, "LDA": 32.2, "HSE06": 37.7}, {"member": "n = 3 (Hf26Er6O61)", "note": "No value, as the reversed state relaxed to a structure nearer to the tetragonal phase."}]}, {"quantity": "the barrier to uniform reversal across the cation planes, in meV per formula unit", "methods_and_checks": ["DFT, from structures that the learned potential PET-MAD proposed. Each semilocal functional has its own relaxations, and any other method is a single point on those of r²SCAN+rVV10. A barrier is its top over the starting state, so it leaves out the larger climb from any lower structure on the way. Barriers have no measured values. The nearest checks against measurements follow, for r²SCAN+rVV10. The steepest slope of a uniform reversal's energy against its polarisation, on the route where it's least, against the coercive fields along c of (111) HfO2 films with Ce, Y or Zr: 7.7 times as large on 5 values (mark 50%). This missed our marks. Films switch by nuclei and moving walls."], "members": [{"member": "n = 0 (Hf32O64)", "r²SCAN+rVV10": 167.7, "r²SCAN": 182.0, "PBEsol": 170.5, "LDA": 166.2, "HSE06": 200.1, "RPA@r²SCAN": 180.2}, {"member": "n = 1 (Hf30Er2O63)", "r²SCAN+rVV10": 164.9, "r²SCAN": 176.9, "PBEsol": 165.6, "LDA": 163.0, "HSE06": 193.6}, {"member": "n = 2 (Hf28Er4O62)", "r²SCAN+rVV10": 182.1, "r²SCAN": 190.6, "PBEsol": 177.0, "LDA": 177.7, "HSE06": 204.4}, {"member": "n = 3 (Hf26Er6O61)", "note": "No value, as the reversed state relaxed to a structure nearer to the cubic phase."}], "agreement": {"margin": 2.0, "all methods": {"on_each_member's_sign": {"agree": 3, "disagree": 0}, "on_each_pair's_order": {"agree": 3, "disagree": 0}}, "r²SCAN against r²SCAN+rVV10": {"on_each_member's_sign": {"agree": 3, "disagree": 0}, "on_each_pair's_order": {"agree": 3, "disagree": 0}, "mean_difference": 11.6, "mean_absolute_difference_in_changes_between_members_as_percent_of_their_mean_size": 33.7}, "PBEsol against r²SCAN+rVV10": {"on_each_member's_sign": {"agree": 3, "disagree": 0}, "on_each_pair's_order": {"agree": 3, "disagree": 0}, "mean_difference": -0.533, "mean_absolute_difference_as_percent_of_the_mean_size": 1.7, "mean_absolute_difference_in_changes_between_members_as_percent_of_their_mean_size": 45.9}, "LDA against r²SCAN+rVV10": {"on_each_member's_sign": {"agree": 3, "disagree": 0}, "on_each_pair's_order": {"agree": 3, "disagree": 0}, "mean_difference": -2.6, "mean_absolute_difference_as_percent_of_the_mean_size": 1.5, "mean_absolute_difference_in_changes_between_members_as_percent_of_their_mean_size": 16.9}, "HSE06 against r²SCAN+rVV10": {"on_each_member's_sign": {"agree": 3, "disagree": 0}, "on_each_pair's_order": {"agree": 3, "disagree": 0}, "mean_difference": 27.8, "mean_absolute_difference_as_percent_of_the_mean_size": 16.2, "mean_absolute_difference_in_changes_between_members_as_percent_of_their_mean_size": 58.7}}}, {"quantity": "the barrier on the lowest free path found, in meV per formula unit", "methods_and_checks": ["DFT, from structures that the learned potential PET-MAD proposed. Each semilocal functional has its own relaxations, and any other method is a single point on those of r²SCAN+rVV10. A barrier is its top over the starting state, so it leaves out the larger climb from any lower structure on the way. On a free path the rows of atoms needn't reverse in step, so its barrier depends on the cell's size. The main method is r²SCAN+rVV10. The other methods have only the saddle that is highest in the main one. Barriers have no measured values. The nearest checks against measurements follow, for r²SCAN+rVV10. The steepest slope of a uniform reversal's energy against its polarisation, on the route where it's least, against the coercive fields along c of (111) HfO2 films with Ce, Y or Zr: 7.7 times as large on 5 values (mark 50%). This missed our marks. Films switch by nuclei and moving walls."], "members": [{"member": "n = 0 (Hf32O64)", "r²SCAN+rVV10": 60.9, "r²SCAN": 65.4, "PBEsol": 60.0, "LDA": 59.7}, {"member": "n = 1 (Hf30Er2O63)", "r²SCAN+rVV10": 51.7, "r²SCAN": 56.1, "PBEsol": 50.9, "LDA": 50.0, "HSE06": 61.4}, {"member": "n = 2 (Hf28Er4O62)", "note": "Its rows are in step at its top.", "r²SCAN+rVV10": 35.8, "r²SCAN": 36.2, "PBEsol": 33.2, "LDA": 30.9, "HSE06": 33.2}, {"member": "n = 3 (Hf26Er6O61)", "note": "No value, for a reason that its own record gives."}]}, {"quantity": "the polarisation that reverses by the tetragonal structure, in μC/cm²", "methods_and_checks": ["DFT, from structures that the learned potential PET-MAD proposed. Each semilocal functional has its own relaxations, and any other method is a single point on those of r²SCAN+rVV10. The nearest checks against measurements follow, for r²SCAN+rVV10. The polarisation by the tetragonal route, against spontaneous ones inferred from Y-doped HfO2 films: 12% off on 3 values (mark 20%). This met our marks. That polarisation, against √3 times the remanent one of (111) HfO2 films with Ce, Y or Zr: 2.1 times as large on 5 values (mark 20%); the changes are 46% off; 2 of 2 go the right way. This missed our marks. A remanent value counts only the part of a film that is polar and switches."], "members": [{"member": "n = 0 (Hf32O64)", "r²SCAN+rVV10": 53.9, "r²SCAN": 52.2, "PBEsol": 54.4, "LDA": 56.9}, {"member": "n = 1 (Hf30Er2O63)", "r²SCAN+rVV10": 49.5, "r²SCAN": 47.7, "PBEsol": 49.8, "LDA": 52.0}, {"member": "n = 2 (Hf28Er4O62)", "r²SCAN+rVV10": 38.0, "r²SCAN": 37.3, "PBEsol": 38.5, "LDA": 39.3}, {"member": "n = 3 (Hf26Er6O61)", "note": "No value, as the reversed state relaxed to a structure nearer to the tetragonal phase."}], "agreement": {"margin": 0.3, "all methods": {"on_each_member's_sign": {"agree": 3, "disagree": 0}, "on_each_pair's_order": {"agree": 3, "disagree": 0}}, "r²SCAN against r²SCAN+rVV10": {"on_each_member's_sign": {"agree": 3, "disagree": 0}, "on_each_pair's_order": {"agree": 3, "disagree": 0}, "mean_difference": -1.4, "mean_absolute_difference_as_percent_of_the_mean_size": 3.0, "mean_absolute_difference_in_changes_between_members_as_percent_of_their_mean_size": 6.9}, "PBEsol against r²SCAN+rVV10": {"on_each_member's_sign": {"agree": 3, "disagree": 0}, "on_each_pair's_order": {"agree": 3, "disagree": 0}, "mean_difference": 0.433, "mean_absolute_difference_as_percent_of_the_mean_size": 0.9, "mean_absolute_difference_in_changes_between_members_as_percent_of_their_mean_size": 1.3}, "LDA against r²SCAN+rVV10": {"on_each_member's_sign": {"agree": 3, "disagree": 0}, "on_each_pair's_order": {"agree": 3, "disagree": 0}, "mean_difference": 2.27, "mean_absolute_difference_as_percent_of_the_mean_size": 4.8, "mean_absolute_difference_in_changes_between_members_as_percent_of_their_mean_size": 10.7}}}, {"quantity": "the polarisation that reverses across the cation planes, in μC/cm²", "methods_and_checks": ["DFT, from structures that the learned potential PET-MAD proposed. Each semilocal functional has its own relaxations, and any other method is a single point on those of r²SCAN+rVV10. The nearest checks against measurements follow, for r²SCAN+rVV10. The polarisation by the tetragonal route, against spontaneous ones inferred from Y-doped HfO2 films: 12% off on 3 values (mark 20%). This met our marks. That polarisation, against √3 times the remanent one of (111) HfO2 films with Ce, Y or Zr: 2.1 times as large on 5 values (mark 20%); the changes are 46% off; 2 of 2 go the right way. This missed our marks. A remanent value counts only the part of a film that is polar and switches."], "members": [{"member": "n = 0 (Hf32O64)", "r²SCAN+rVV10": 68.2, "r²SCAN": 69.3, "PBEsol": 67.7, "LDA": 67.4}, {"member": "n = 1 (Hf30Er2O63)", "r²SCAN+rVV10": 67.2, "r²SCAN": 68.4, "PBEsol": 67.0, "LDA": 66.9}, {"member": "n = 2 (Hf28Er4O62)", "r²SCAN+rVV10": 69.8, "r²SCAN": 70.3, "PBEsol": 69.7, "LDA": 70.7}, {"member": "n = 3 (Hf26Er6O61)", "note": "No value, as the reversed state relaxed to a structure nearer to the cubic phase."}], "agreement": {"margin": 0.3, "all methods": {"on_each_member's_sign": {"agree": 3, "disagree": 0}, "on_each_pair's_order": {"agree": 3, "disagree": 0}}, "r²SCAN against r²SCAN+rVV10": {"on_each_member's_sign": {"agree": 3, "disagree": 0}, "on_each_pair's_order": {"agree": 3, "disagree": 0}, "mean_difference": 0.933, "mean_absolute_difference_as_percent_of_the_mean_size": 1.4, "mean_absolute_difference_in_changes_between_members_as_percent_of_their_mean_size": 26.9}, "PBEsol against r²SCAN+rVV10": {"on_each_member's_sign": {"agree": 3, "disagree": 0}, "on_each_pair's_order": {"agree": 3, "disagree": 0}, "mean_difference": -0.267, "mean_absolute_difference_as_percent_of_the_mean_size": 0.4, "mean_absolute_difference_in_changes_between_members_as_percent_of_their_mean_size": 15.4}, "LDA against r²SCAN+rVV10": {"on_each_member's_sign": {"agree": 3, "disagree": 0}, "on_each_pair's_order": {"agree": 3, "disagree": 0}, "mean_difference": -0.0667, "mean_absolute_difference_as_percent_of_the_mean_size": 1.0, "mean_absolute_difference_in_changes_between_members_as_percent_of_their_mean_size": 65.4}}}]}